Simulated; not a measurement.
{"formula": "BaThSb2", "space_group": "R-3m", "property": "orbital make-up of the electronic states", "method": {"name": "r²SCAN+rVV10, with Löwdin's projections of the states", "program": "our DFT code", "known_error": "In our tests on 61 crystals, our DFT code and VASP agreed within 0.05 eV on a centre and 1 point on a share nine times in ten, but another choice of orbitals often changes a share by 10 to 60% of itself, and typically moves a centre by 0.1 eV, or by 0.3 for an early metal's d and 0.7 for a metal's p."}, "notes": ["Our DFT code projects the states on free atoms' orbitals, made orthogonal by Löwdin's method, and our own script averages over energy, so counts and shares are approximate.", "A shell's centre is the mean energy of the middle 80% of its filled states, over all its element's atoms, and its marks are the means around their 10% and 90% points. Its count includes its share of the bonds, so a formally empty shell has one too.", "Energies are from the valence-band top, and states are counted down to −12 eV, or −17 for Ba 5p, Th 6d, Sb 5s and Sb 5p. A shell may have gaps between its marks, so its centre is a mean and needn't be a level. Weight in a distant band can pull a mark far out, and the centre too.", "The shares of the highest filled and the lowest empty state are means over any states that are degenerate with them. Those within 0.3 eV can differ, since a flatter band nearby can outweigh that state.", "In reality the 5f states of Th are much changed by spin–orbit coupling and by correlation, which are left out, so their figures are only a rough guide.", "The rest of the states lies in shells that aren't named, such as most elements' outer s, or in no orbital, as between the atoms. Most metals' empty p shells aren't projected on, so their neighbours' counts and shares take in part of that weight.", "The empty d shell of Ba is projected on for the shares, and not for the counts.", "The d shells of Ba and Th are wide enough to take in part of the neighbours' states, so their weight in the filled states can be too high.", "The f shell of Th is empty in the free atom, so its count is mixed in from other states, and its weight in the filled states depends much on the projection.", "r²SCAN puts the empty f levels of Th too low, so their share of the lowest empty states can be too high.", "The remaining notes are on the crystal's structure and ground state.", "With spin–orbit coupling a gap in r²SCAN+rVV10 is usually too narrow, so it needn't be nearer the real one than the gap without."], "caution": "The crystal's structure or ground state is in some doubt; see the notes after the results.", "structure": {"cell": {"a": 4.667, "c": 23.845}, "sites": [["Ba", "3a", 0, 0, 0], ["Th", "3b", 0, 0, 0.5], ["Sb", "6c", 0, 0, 0.2393]], "relaxed_in": "r²SCAN+rVV10", "starting_structure": "a calculated one from the Alexandria database"}, "values": {"filled_shells": {"Ba 5p": {"electrons_per_atom": 6.0, "centre_eV": -13.26, "lower_mark_eV": -13.4, "upper_mark_eV": -13.0}, "Th 6d": {"electrons_per_atom": 2.5, "centre_eV": null, "lower_mark_eV": null, "upper_mark_eV": -1.0}, "Th 5f": {"electrons_per_atom": 0.5, "centre_eV": -0.91, "lower_mark_eV": -3.4, "upper_mark_eV": -0.4}, "Sb 5s": {"electrons_per_atom": 1.6, "centre_eV": -8.28, "lower_mark_eV": -8.7, "upper_mark_eV": -7.5}, "Sb 5p": {"electrons_per_atom": 4.2, "centre_eV": -1.48, "lower_mark_eV": -2.7, "upper_mark_eV": -0.6}}, "shares_within_0.3_eV_of_the_valence_band_top_percent": {"Sb 5p": 67, "Th 5f": 21, "Th 6d": 6, "Ba 5d": 5, "the rest": 2}, "shares_within_0.3_eV_of_the_conduction_band_bottom_percent": {"Th 6d": 45, "Ba 5d": 38, "Sb 5p": 8, "Th 5f": 4, "the rest": 4}, "shares_of_the_highest_filled_state_percent": {"Sb 5p": 70, "Th 5f": 28, "the rest": 2}, "shares_of_the_lowest_empty_state_percent": {"Th 6d": 50, "Ba 5d": 44, "Sb 5p": 2, "the rest": 3}}, "ground_state": {"method": "r²SCAN+rVV10", "program": "our DFT code", "energy_above_hull_meV_per_atom": 0, "magnetic_order": "none"}, "notes_on_the_results": {"notes": ["Part of Th 6d lies far down, among the s bands, which pull its lower mark down to −7.5 eV, and can pull its centre too, which comes out at −2.24 eV, so neither is given as a value.", "The highest energy at which Ba 5p holds most of the states is −13.09 eV, and the next band begins 3.80 eV above that.", "These states are calculated without spin–orbit coupling, which would split Ba 5p, Sb 5p, Th 5f and Th 6d, and could mix or swap the make-up of the band edges.", "The remaining notes are on the crystal's structure and ground state.", "In r²SCAN+rVV10, a gap as narrow as this crystal's is often half the real one, or less."]}, "run_times": {"this_property": ["Our DFT code, r²SCAN+rVV10 single point with density of states, 2 runs (4 atoms, 8×8×8 k-mesh, 14×14×14 k-mesh for the density of states): 12 to 23 s each on 16 vCPUs.", "Of these, the runs added for the analysis of the shells (methods run: r²SCAN+rVV10) used 6.1 vCPU-minutes.", "Of these, the runs added for the analysis of the band edges (methods run: r²SCAN+rVV10) used 3.2 vCPU-minutes.", "A calculation may also rest on runs that weren't added for it."]}}